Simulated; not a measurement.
{"material": "amorphous SiO₂/largely crystalline HfO₂ with an oxide layer of 75% Ge and 25% Th", "family": "dipole layers between amorphous silica and largely crystalline hafnia", "design": {"dopant": "Ge", "codopant": "Th", "share": 25}, "added_cations_1e14_per_cm2": {"Ge": 5.44, "Th": 1.81}, "method": "Learned potentials made this structure. NEP89 quenched the two films, and PET-MAD relaxed them, and then, with every mass set to 25 u, melted the middle of the stack at 5000 K, held it at 3200 K for 4.5 ps, cooled it to 1400 K in 9 ps and then to 100 K, and relaxed it. r²SCAN at 500 eV (PAW, Γ point, dipole correction) then relaxed it for up to 12 steps, towards 0.12 eV/Å. Atoms tagged 0 stayed where the potentials put them, and those tagged 2 moved as one body. The undoped stacks' and crystalline oxides' values were calculated beforehand in the DFT code, with the same PAW files. A threshold shift is the vacuum step of a blank, which is the same stack with a layer of HfO₂, less this stack's.", "check_against_measurements": "This method missed its check: for six elements, differences between mean shifts were 0.32 V off, where 0.25 was allowed and predicting no change gives 0.44. That supports a large change's direction, and not its size. The other quantities are unchecked. No measured shift was compared for Ge. No measured shift was compared for Th.", "limits": "There is no silicon channel, gate metal or fixed charge, and the layer was put at the interface by hand. The potentials have no explicit long-range electrostatics. PET-MAD's energies favour large dipoles more than r²SCAN's do, so it probably exaggerates differences between layers. The slab's free faces can set its gap. The melt's height is fixed by an assumed volume for each oxide, which the added thickness mostly repeats.", "note": "This is one small glass. Its step scatters from glass to glass by 0.6 to 1.2 V, depending on the layer, so only the mean of many is a prediction. A state's shares are as the DFT code divides it among the atoms, and another division would give other shares.", "zero_of_the_shifts": "The blank only adds HfO₂ to HfO₂, which should shift nothing, yet its vacuum step lies 0.26 ± 0.05 V from that of the stack with no layer, for an unknown cause. So the zero of these shifts is unsure by about that much, and those from the blank were mostly more negative than the measured ones. This layer's mean shift is negative from the blank and positive from the stack with no layer, so the calculation doesn't show which way it moves a threshold.", "threshold_shift_of_all_cells_V": {"mean": -0.106, "standard_error": 0.07, "cells": 124, "mean_from_the_stack_with_no_layer": 0.166}, "r2SCAN": {"vacuum_step_hafnia_less_silica_eV": -2.165, "slab_gap_eV": 4.072, "highest_filled_state_shares": {"O": 0.95, "Si": 0.0, "Hf": 0.04, "Th": 0.0, "Ge": 0.01}, "lowest_empty_state_shares": {"O": 0.44, "Si": 0.0, "Hf": 0.55, "Th": 0.0, "Ge": 0.01}, "threshold_shift_V": 0.49, "largest_force_left_eV_per_angstrom": 0.106, "dopants": {"Ge": {"effective_coordination_number": 4.12, "oxygen_bond_angstrom": 1.763, "share_of_its_oxygens_on_Si": 0.24, "share_of_its_oxygens_on_Hf": 0.72}, "Th": {"effective_coordination_number": 5.57, "oxygen_bond_angstrom": 2.328, "share_of_its_oxygens_on_Si": 0.09, "share_of_its_oxygens_on_Hf": 0.82}}, "Si_O_Si_bridges": 42, "oxygens_on_one_Si": 12, "O_O_bonds": 0}, "structure_from_the_learned_potentials": {"cell_angstrom": [10.5, 10.5, 30.0], "elements": "O O O Si O O O Si Si Si O O O O Si O O O O O O O O O O Si Si O O O Si Si O Si O O Si O O O Si Si Si O Si O O Si O O O O O O O O Si O Si O O Si Si O Si O Si Si O Si O O O Hf O O Hf O O Hf O O O Hf O O Hf Hf Hf O O Hf Hf O O O Hf Hf O O O O O O O Hf O Hf Hf Hf O O O O O O O Hf O O Hf O O Hf O Hf O O O Hf Hf O Hf O O O O O O O O Hf Hf O O Th O O Ge O O Ge O O O O Ge Ge O Ge Ge Th O O O O O O", "tags": "100111011010110110000010100110101110001000001010011100100010110000110111221221111112122221112211212222122111121212221111221121111111212112222121111111111111111111111111", "positions_angstrom": [[8.252, 1.151, 13.0], [8.244, 7.063, 5.493], [1.873, 1.411, 7.312], [4.84, 0.472, 15.53], [2.429, 5.084, 12.73], [2.288, 6.075, 10.43], [1.326, 9.439, 7.581], [6.765, 6.368, 11.008], [10.287, 2.962, 9.909], [7.905, 9.722, 8.789], [7.815, 3.59, 12.051], [9.821, 8.393, 6.771], [7.863, 6.692, 12.166], [6.239, 10.422, 14.947], [4.308, 3.884, 6.702], [2.295, 10.44, 12.378], [5.862, 2.956, 10.447], [9.495, 9.501, 9.118], [7.973, 9.884, 5.578], [5.726, 4.216, 5.978], [7.394, 2.097, 5.846], [3.8, 10.243, 7.807], [3.192, 7.997, 12.369], [7.485, 3.846, 7.895], [7.384, 5.902, 9.611], [7.238, 3.66, 6.282], [0.405, 1.994, 7.062], [1.151, 3.62, 10.534], [5.77, 5.244, 11.62], [1.698, 5.361, 8.048], [2.352, 0.531, 13.856], [2.68, 9.256, 8.429], [3.625, 3.867, 10.852], [3.178, 9.392, 11.517], [9.726, 2.035, 11.109], [7.784, 0.582, 7.908], [1.443, 4.853, 6.518], [3.001, 4.612, 6.007], [5.527, 6.974, 13.806], [8.394, 4.509, 5.503], [8.338, 4.94, 8.753], [3.43, 1.327, 7.702], [1.965, 6.646, 8.988], [0.536, 7.417, 9.044], [6.14, 9.208, 11.247], [4.382, 4.26, 8.305], [9.345, 4.253, 9.763], [0.031, 8.687, 8.174], [7.431, 8.528, 7.75], [2.492, 9.472, 10.043], [4.709, 9.935, 11.375], [6.926, 9.171, 12.671], [0.649, 3.451, 6.425], [0.347, 5.81, 5.714], [7.046, 9.911, 10.116], [4.195, 2.248, 6.614], [9.213, 5.822, 6.03], [9.158, 5.789, 7.656], [6.209, 3.686, 11.881], [9.852, 1.128, 6.182], [6.23, 3.881, 17.63], [0.575, 2.871, 14.643], [8.248, 0.815, 6.354], [3.086, 7.684, 8.369], [8.273, 8.459, 6.335], [10.147, 2.132, 8.457], [2.264, 4.634, 11.18], [4.472, 3.276, 9.64], [3.798, 1.894, 9.174], [8.948, 2.514, 12.452], [5.967, 6.68, 17.185], [5.856, 7.682, 10.752], [9.101, 1.06, 22.231], [5.177, 9.897, 22.932], [10.385, 2.047, 15.853], [3.903, 2.754, 24.129], [5.376, 6.217, 22.619], [7.373, 4.903, 15.598], [9.402, 8.002, 21.828], [3.18, 4.326, 20.095], [2.275, 2.585, 20.644], [6.914, 8.894, 19.418], [9.609, 5.538, 16.995], [2.797, 7.78, 23.876], [8.963, 10.307, 15.357], [1.009, 4.43, 22.436], [5.27, 2.684, 22.589], [7.731, 1.017, 23.767], [0.339, 6.426, 22.419], [3.866, 0.844, 14.3], [0.062, 7.679, 19.308], [3.669, 6.469, 13.538], [2.557, 4.433, 23.739], [3.358, 9.735, 24.324], [8.775, 3.804, 21.967], [7.222, 6.783, 21.524], [10.438, 2.628, 22.696], [5.834, 2.037, 18.496], [5.976, 8.166, 23.421], [6.825, 6.005, 24.116], [3.763, 4.337, 22.093], [6.291, 4.403, 22.212], [5.434, 5.312, 19.973], [8.691, 9.538, 23.729], [1.102, 8.375, 22.966], [8.683, 1.495, 19.954], [9.074, 3.906, 19.051], [7.946, 6.741, 16.68], [7.753, 4.772, 20.423], [7.952, 7.639, 23.291], [7.967, 6.226, 18.899], [9.099, 2.687, 24.249], [7.657, 1.273, 18.134], [1.426, 2.763, 24.301], [1.527, 6.189, 24.18], [1.081, 0.771, 22.761], [2.021, 9.626, 20.329], [8.586, 7.932, 19.847], [1.355, 3.984, 18.675], [4.8, 9.787, 20.878], [10.188, 9.867, 22.168], [3.83, 7.807, 22.218], [9.315, 10.016, 20.229], [5.818, 3.716, 15.249], [6.114, 0.074, 24.507], [2.107, 7.914, 19.303], [4.147, 4.934, 15.235], [4.094, 7.931, 18.843], [1.692, 8.97, 17.409], [0.004, 5.604, 18.86], [2.516, 5.266, 16.432], [4.579, 2.563, 20.001], [7.863, 4.331, 23.614], [1.263, 4.148, 15.392], [6.394, 0.956, 22.202], [1.637, 6.416, 17.751], [2.048, 6.092, 20.399], [6.624, 2.77, 24.097], [9.255, 6.063, 23.627], [3.78, 0.958, 22.253], [3.982, 6.045, 24.138], [3.313, 0.717, 20.162], [2.656, 1.154, 23.9], [7.085, 2.747, 20.142], [8.791, 8.421, 17.594], [8.802, 3.351, 16.872], [8.063, 7.64, 14.919], [2.178, 1.198, 18.51], [7.125, 7.614, 13.494], [5.586, 3.288, 13.321], [3.765, 4.797, 18.049], [5.246, 9.132, 19.323], [9.692, 5.778, 20.744], [2.756, 7.192, 15.305], [4.2, 9.626, 16.221], [4.795, 0.244, 18.633], [1.046, 2.314, 19.233], [5.438, 5.431, 18.223], [1.594, 1.928, 13.846], [2.661, 8.857, 15.982], [7.731, 0.737, 14.602], [10.13, 10.122, 17.103], [7.447, 2.323, 15.329], [9.914, 3.256, 13.556], [10.422, 2.263, 20.629], [10.08, 1.582, 18.355], [5.053, 1.871, 16.389], [1.699, 9.953, 14.946]]}, "structure_after_r2SCAN": {"cell_angstrom": [10.5, 10.5, 30.0], "elements": "O O O Si O O O Si Si Si O O O O Si O O O O O O O O O O Si Si O O O Si Si O Si O O Si O O O Si Si Si O Si O O Si O O O O O O O O Si O Si O O Si Si O Si O Si Si O Si O O O Hf O O Hf O O Hf O O O Hf O O Hf Hf Hf O O Hf Hf O O O Hf Hf O O O O O O O Hf O Hf Hf Hf O O O O O O O Hf O O Hf O O Hf O Hf O O O Hf Hf O Hf O O O O O O O O Hf Hf O O Th O O Ge O O Ge O O O O Ge Ge O Ge Ge Th O O O O O O", "tags": "100111011010110110000010100110101110001000001010011100100010110000110111221221111112122221112211212222122111121212221111221121111111212112222121111111111111111111111111", "positions_angstrom": [[8.382, 1.062, 13.187], [8.244, 7.063, 5.493], [1.873, 1.411, 7.312], [4.706, 0.437, 15.417], [2.328, 5.119, 12.693], [2.293, 6.068, 10.421], [1.326, 9.439, 7.581], [6.722, 6.403, 10.952], [10.234, 2.926, 9.918], [7.905, 9.722, 8.789], [7.685, 3.427, 12.139], [9.821, 8.393, 6.771], [7.758, 6.783, 12.155], [6.173, 10.404, 15.027], [4.308, 3.884, 6.702], [2.173, 10.726, 12.23], [5.827, 2.94, 10.421], [9.495, 9.501, 9.118], [7.973, 9.884, 5.578], [5.726, 4.216, 5.978], [7.394, 2.097, 5.846], [3.8, 10.243, 7.807], [2.99, 8.201, 12.378], [7.485, 3.846, 7.895], [7.414, 5.958, 9.584], [7.238, 3.66, 6.282], [0.405, 1.994, 7.062], [1.093, 3.59, 10.553], [5.784, 5.232, 11.535], [1.698, 5.361, 8.048], [2.278, 0.693, 13.761], [2.68, 9.256, 8.429], [3.579, 3.865, 10.835], [3.035, 9.563, 11.478], [9.611, 1.958, 11.059], [7.784, 0.582, 7.908], [1.443, 4.853, 6.518], [3.001, 4.612, 6.007], [5.316, 6.993, 13.672], [8.394, 4.509, 5.503], [8.338, 4.94, 8.753], [3.43, 1.327, 7.702], [1.965, 6.646, 8.988], [0.536, 7.417, 9.044], [6.007, 9.235, 11.163], [4.382, 4.26, 8.305], [9.298, 4.228, 9.792], [0.031, 8.687, 8.174], [7.431, 8.528, 7.75], [2.37, 9.521, 10.003], [4.589, 9.989, 11.245], [6.703, 9.237, 12.631], [0.649, 3.451, 6.425], [0.347, 5.81, 5.714], [7.005, 9.905, 10.092], [4.195, 2.248, 6.614], [9.213, 5.822, 6.03], [9.158, 5.789, 7.656], [6.12, 3.673, 11.856], [9.852, 1.128, 6.182], [5.664, 3.951, 17.552], [0.458, 3.094, 14.576], [8.248, 0.815, 6.354], [3.086, 7.684, 8.369], [8.273, 8.459, 6.335], [10.147, 2.132, 8.457], [2.21, 4.62, 11.158], [4.443, 3.281, 9.633], [3.798, 1.894, 9.174], [8.896, 2.418, 12.444], [5.322, 6.739, 16.988], [5.766, 7.691, 10.688], [8.386, 1.125, 22.152], [4.462, 9.962, 22.853], [10.135, 2.48, 15.806], [3.188, 2.819, 24.051], [4.662, 6.282, 22.54], [6.956, 4.955, 15.558], [8.693, 8.089, 21.748], [2.61, 4.322, 19.969], [1.644, 2.594, 20.582], [6.356, 9.078, 19.629], [9.046, 5.685, 17.064], [2.082, 7.845, 23.797], [8.835, 10.521, 15.79], [0.294, 4.495, 22.358], [4.556, 2.749, 22.51], [7.016, 1.082, 23.689], [-0.376, 6.491, 22.34], [3.861, 0.753, 14.083], [-0.479, 7.81, 19.158], [3.433, 6.607, 13.472], [1.842, 4.498, 23.66], [2.643, 9.8, 24.246], [8.104, 3.923, 21.896], [6.528, 6.803, 21.484], [9.723, 2.693, 22.617], [5.241, 2.099, 18.372], [5.261, 8.231, 23.342], [6.11, 6.07, 24.038], [3.048, 4.402, 22.015], [5.576, 4.468, 22.134], [4.759, 5.314, 19.905], [7.976, 9.603, 23.651], [0.387, 8.44, 22.888], [8.004, 1.612, 19.888], [8.44, 3.99, 19.036], [7.341, 6.798, 16.604], [7.044, 4.818, 20.333], [7.237, 7.704, 23.212], [7.051, 6.264, 18.836], [8.384, 2.752, 24.17], [6.995, 1.242, 18.168], [0.711, 2.828, 24.223], [0.812, 6.254, 24.102], [0.366, 0.836, 22.682], [1.41, 9.628, 20.172], [7.939, 7.88, 19.748], [0.779, 4.001, 18.644], [4.105, 9.845, 20.82], [9.473, 9.932, 22.089], [3.115, 7.872, 22.139], [8.829, 10.12, 20.079], [5.422, 3.747, 15.159], [5.399, 0.139, 24.428], [1.654, 7.89, 19.232], [3.844, 5.029, 15.152], [3.643, 7.923, 18.854], [1.402, 9.023, 17.318], [-0.459, 5.659, 18.825], [2.198, 5.534, 16.286], [3.898, 2.613, 19.833], [7.148, 4.396, 23.536], [1.007, 4.5, 15.187], [5.679, 1.021, 22.124], [1.138, 6.47, 17.682], [1.377, 6.105, 20.298], [5.909, 2.835, 24.019], [8.54, 6.128, 23.548], [3.065, 1.023, 22.175], [3.267, 6.11, 24.06], [2.666, 0.751, 20.072], [1.941, 1.218, 23.821], [6.392, 2.822, 20.098], [8.08, 8.412, 17.681], [8.415, 3.437, 16.79], [7.737, 7.75, 14.918], [1.409, 1.136, 18.469], [6.912, 7.682, 13.423], [5.343, 3.341, 13.237], [3.227, 4.877, 17.956], [4.699, 9.227, 19.299], [8.99, 5.97, 20.577], [2.49, 7.355, 15.224], [3.99, 9.654, 16.148], [4.176, 0.294, 18.572], [0.392, 2.36, 19.207], [4.922, 5.524, 18.149], [1.651, 2.14, 14.048], [2.384, 9.028, 15.887], [7.674, 0.761, 14.755], [9.747, 9.956, 17.652], [7.147, 2.382, 15.253], [9.934, 3.294, 13.336], [9.763, 2.338, 20.586], [9.425, 1.711, 18.284], [4.716, 1.866, 16.259], [1.577, 10.078, 14.751]]}, "run_times": ["melt and quench of 2 cells with the learned potential PET-MAD, 64 runs (168 atoms): 2,076 to 5,942 s each on 4 vCPUs (AMD EPYC, Intel Xeon).", "r²SCAN relaxation, 127 runs (168 atoms): 163 to 1,431 s each on 16 vCPUs (AMD EPYC, Intel Xeon).", "HSE06 single point, 4 runs (168 atoms): 518 to 877 s each on 16 vCPUs (AMD EPYC, Intel Xeon)."]}